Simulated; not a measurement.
{"formula": "Ba2MnSe3", "space_group": "Cmcm", "property": "band gap and magnetic moments under pressure", "method": {"name": "r²SCAN+rVV10, from cells of slightly less and more volume with the shape and atoms relaxed, at 0 K", "program": "dft", "known_error": "In our tests of r²SCAN on nine mostly stiff crystals without moments, the gap's dE/d ln V was on average 1.0 eV from the measured one and its dE/dP 7 meV per GPa, though a soft crystal's error per GPa can be many times that, and those tests say nothing of a magnet's slopes."}, "notes": ["The remaining notes are on the crystal's structure and ground state.", "Without a U, the gap in r²SCAN+rVV10 of a compound with moments on an open d shell can be several times too narrow.", "r²SCAN+rVV10 can choose the wrong magnetic order, or give one to a crystal that really has none."], "caution": "Some of these results are doubtful; see the notes after them.", "values": {"gap_slope_with_pressure_meV_per_GPa": -65.2, "gap_slope_with_log_volume_eV": 1.76, "least_direct_gap_slope_with_log_volume_eV": 1.71, "log_moment_slope_with_log_volume": 0.05, "hydrostatic_bulk_modulus_GPa": 26.9}, "structure": {"cell": {"a": 4.423, "b": 13.909, "c": 12.553}, "sites": [["Ba", "4a", 0, 0, 0], ["Ba", "4c", 0, 0.2519, 0.25], ["Mn", "4c", 0, 0.5361, 0.25], ["Se", "4c", 0, 0.9346, 0.25], ["Se", "8f", 0, 0.3535, 0.5933]], "relaxed_in": "r²SCAN+rVV10", "starting_structure": "a calculated one from the Open Quantum Materials Database"}, "ground_state": {"method": "r²SCAN+rVV10", "program": "dft", "energy_above_hull_meV_per_atom": 79, "band_gap_eV": 1.82, "magnetic_order": "antiferromagnetic"}, "notes_on_the_results": {"notes": ["With 2% less and more volume (steps of 0.02 in ln V), and the shape and atoms relaxed, in the same magnetic order, the pressure changes by +0.57 and −0.51 GPa, which is a bulk modulus of 26.9 GPa. Each 1% of volume changes a by 0.14%, b by 0.42% and c by 0.44%.", "The r²SCAN+rVV10 gap changes by −36 meV when squeezed and by +34 meV when stretched, so dE/d ln V is 1.76 eV and dE/dP is −65.2 meV per GPa.", "The least direct gap changes by −35 meV when squeezed and by +33 meV when stretched, so its dE/d ln V is 1.71 eV and its dE/dP is −63.5 meV per GPa.", "The integral of the spin density's size, which is 0.82 μB per atom, changes by −0.10% when squeezed and by +0.10% when stretched, so d ln m/d ln V is 0.05.", "In this method a strain lowers the structure's energy, so it is mechanically unstable, and these results are for it with its symmetry kept.", "The remaining notes are on the crystal's structure and ground state.", "The crystal lies 79 meV per atom above another structure of this formula, a measured one (COD 4344296) in space group Pnma."]}, "run_times": {"this_property": ["r²SCAN+rVV10 relaxation in a fixed cell, 7 runs (24 atoms, 48 k-points, spin-polarised): from 44 s (3 steps) to 94 s (4 steps) on 16 vCPUs (AMD EPYC), summing to 8.2 min.", "r²SCAN+rVV10 single point with band energies, 3 runs (24 atoms, 48 k-points, bands at 22 k-points, spin-polarised): 45 to 58 s each on 16 vCPUs (AMD EPYC), summing to 2.5 min.", "Together these used 2.9 vCPU-hours."]}}